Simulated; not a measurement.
{"defect": "a vacancy of N", "passivant": "O", "place": "5.9 Å into the GaN from interface 2, the N face, (000-1), of GaN under SiO₂", "stack": "SiO₂ on the polar faces of GaN", "series": ["the passivants of one N vacancy (at N68, a vacancy of N) in a stack of SiO₂ on the polar faces of GaN, by the passivant", "O at the N vacancy of GaN in a stack of SiO₂ on the polar faces of GaN, by its depth at interface 1, the Ga face, (0001), of GaN under SiO₂"], "model": "The clean cell has 266 atoms and is 11.5 × 11.5 Å in the plane. It repeats 12 Å of GaN and 13 Å of amorphous SiO₂, with no vacuum. In the plane the GaN has r²SCAN's lattice constant (a = 3.184 Å). The film is one small, fully bonded network of about 2.3 g/cm³, which stands in for the glass. Interface 1 has 12 Ga–O bonds to the film. Interface 2 has seven N–Si and four N–Ga bonds to the film, with four Ga atoms in the film beside it. Both faces' bonding was chosen by counting electrons, to fill every bond and to offset the crystal's polarisation. The cell has one threefold Ga atom and three threefold O atoms. The cell is one of 48 networks that were annealed by switching bonds under a model of springs, with six H atoms on chosen sorts of site. The learned potential PET-MAD relaxed the lowest, and r²SCAN chose among eight for a low energy, a clean gap, a small field in the channel and a usual density. The cell was aged until 47 anneals and pushes with PET-MAD proposed nothing that r²SCAN put 0.01 eV lower. r²SCAN then relaxed its atoms and its period. A real interface has many local structures, and this is only one.", "method": "Plane-wave PAW DFT in our DFT code, with waves that fade out about a cutoff of 510 eV and end at 561, the one k-point (¼, ¼, ¼) and 0.01 eV of Gaussian smearing. The meta-GGA r²SCAN and the screened hybrid HSE06 each relaxed all the atoms, at a fixed lattice. The learned potential PET-MAD, which knows no charge, relaxed 86 starts of the bare defect and 52 with the passivant, and proposed their forms. Rough neutral single points, and then the relaxed states' orbitals, suggested which charges could be stable with the Fermi level between about -0.2 and 3.5 eV on HSE06's scale below. No charge past ±4 was tried, nor past ±2 in a cell that differs from the clean one only by an O atom or an added H. r²SCAN relaxed the likeliest forms, and any that were built by rule, with the charge +3, +2, +1, 0, −1, −2, −3 or −4 when bare and +1 or 0 with the passivant. In each charge that the bare defect or the passivated one held, it also relaxed any new form among the lowest two that another learned potential found from those forms and 32 or more distortions. For the bare and the passivated defect that search had two rounds, whose starts and forms are counted together, repeats included. The second had more and other distortions, and handed up to twice as many forms to r²SCAN. In the end, in the model of the images, one Gaussian and its dipole were replaced, unless that gave a lower energy, by three Gaussian charges of either sign, at the defect's centre and 4 Å above and below it, which add up to its own and are fitted to the far atoms' potential. The forms were then ranked again. HSE06 relaxed the lowest of them, and further starts. Each charge's lowest state was then solved again with a free spin and a search for lower electronic states. A charge counts only if it stays at the defect, and its periodic images are removed by this study's own solution of Komsa and Pasquarello's model for layered dielectrics. The single points are only of the charges that HSE06 holds. So small a cell can't show a shallow level. A layer's band edges are calculated apart, in the same functional on a k-mesh, and lined up by the potential at its inner atoms. They are the bulk material's, and lack a thin layer's confinement, though a monolayer's are those of the lone sheet. A crystal's have r²SCAN's shift from spin–orbit coupling, which nothing else has, and a glass's lie in the tails of its bands. No energy has vibrations or temperature.", "known_errors": "Against 10 measured activation energies of H₂'s reaction with dangling bonds and of the H's loss, with zero-point terms, HSE06 was 0.35 eV off on average (16% of their size). That missed our marks, but beat predicting no change between like cases. The others' mean misses were: HISS 0.36 eV (17%), r²SCAN 0.39 eV (18%). At the Si and Ge of a channel, its barriers counted from H₂ in the gas were on average 0.33 eV too low (21%), and its energies to free an H atom 0.48 eV too high (18%). Some of the measured barriers count from H₂ dissolved in the oxide, which could move that first error by 0.1 eV (6%) either way. Those are all in Si, SiGe, SiC or SiO₂, and no other material's, passivant's or step's energy was checked. r²SCAN's anharmonic X–H stretches were on average 2.6% from 12 measured ones, some of them on free surfaces. That failed our check, as it did no better between like cases than predicting no change. Against 10 measured levels of dangling bonds at Si and SiC under SiO₂, HSE06 was 0.58 eV off on average (28% of the gap). That failed our check, as it did no better between like cases than predicting no change. On Si its +1/0 levels were on average 0.31 eV too low (28%), and its 0/−1 levels 0.13 eV too high (12%). On SiC those of a C adatom over a second-layer C, which may not be the measured centre, were 2.01 eV too high (62%). On the hollow site, which was tried afterwards, its +1/0 level was 0.43 eV too low (13%), and its 0/−1 level 0.92 eV too high (28%). Against 46 measured levels of main-group defects in bulk crystals, placed in the middle of such stacks' channels, HSE06 gave a value for 43, and was 0.13 eV off on average (7% of the gap). That missed our marks, but beat predicting no change between like cases. Against 24 measured levels of transition metals placed likewise, HSE06 was 0.18 eV off on average (13% of the gap). That passed our check. Against 9 measured levels in insulators, which are less surely assigned, HSE06 gave a value for 7, and was 0.54 eV off on average (8% of the insulator's calculated gap), mostly too low. That missed our marks, but beat predicting no change between like cases. Against 36 measured valence offsets at insulators, HSE06 was 0.73 eV off on average (36% of their size), mostly too low. That missed our marks, but beat predicting no change between like cases. HSE06's isotropic hyperfine couplings were a median of 22% from 9 measured ones. That missed our marks, but beat predicting no change between like cases. This stack's HSE06 barrier for holes from GaN into amorphous SiO₂, at its (0001) face, is 1.16 eV (53%) under the median of 4 laboratories' measurements, which span 1.4 eV. This stack's HSE06 barrier for holes from GaN into amorphous SiO₂, at its (000-1) face, is 1.60 eV (60%) under the median of 2 laboratories' measurements, which span 1.1 eV. This stack's HSE06 barrier for electrons from GaN into amorphous SiO₂, at its (0001) face, is 0.31 eV (11%) over one laboratory's measurement. This stack's HSE06 barrier for electrons from GaN into amorphous SiO₂, at its (000-1) face, is 1.10 eV (52%) over one laboratory's measurement. A 4×4 k-mesh moved r²SCAN's formation energies of seven defects by up to 0.03 eV (about 1%) in a stack on Si that is 12 Å wide, and a Si vacancy's by 0.18 eV (about 5%) in one of 11 Å. The search for forms had one round unless the method says two, and it can miss a lower one, above all in a glass. After one round, a harder search put some charge over 0.1 eV lower in r²SCAN in 18 of 70 random defects, by 0.55 eV on average (19% of those formation energies) and up to 1.3. After two, a third round did so in 8 of 50 others, by 0.47 eV on average (23% of those formation energies) and up to 1.0. A state with fewer than two unpaired electrons had our DFT code's light search for lower electronic states, and its standard one lowered none of 180 such states. In 139 defects, VASP's r²SCAN levels on the same structures differed by 0.02 eV on average (0.8% of the first layer's HSE06 gap). In 73 cases drawn at random, a wider search from another seed found a passivated form over 0.1 eV lower in r²SCAN for 21, by up to 3.44 eV (74% of its binding energy). In 69 cases, VASP's r²SCAN binding energy on the same structures differed by 0.03 eV on average (0.5%).", "notes": ["With the passivant: None of the other charges that were tried gave HSE06 a deep level in that range. This cell can't show a shallow level."], "conventions": "Edges, levels and orbitals count from each functional's own valence edge of GaN, where that layer comes nearest to the bare defect. A built-in field makes that edge vary with depth, which moves any energy that changes the charge. A binding energy is what it takes to remove the passivant, and a reaction energy is negative where passivation gives energy off. An energy at an edge or at mid-gap has the Fermi level there in GaN, and each defect in its lowest held charge. Atoms keep their numbers in the clean stack, added ones follow those, and z runs across the layers. Each near atom is at its periodic image nearest the defect, so a bond may cross the cell's edge. An IAO charge is an atom's charge in our DFT code's intrinsic atomic orbitals.", "band_edges_eV": {"HSE06": {"GaN": {"valence": 0.0, "conduction": 3.21}, "amorphous SiO₂": {"valence": -1.08, "conduction": 6.4}}, "HISS": {"GaN": {"valence": 0.0, "conduction": 4.06}, "amorphous SiO₂": {"valence": -1.3, "conduction": 7.24}}, "TASK": {"GaN": {"valence": 0.0, "conduction": 3.11}, "amorphous SiO₂": {"valence": -0.92, "conduction": 7.58}}, "r²SCAN": {"GaN": {"valence": 0.0, "conduction": 2.36}, "amorphous SiO₂": {"valence": -0.77, "conduction": 5.6}}, "G₀W₀ from HSE06, in the bulk crystal, on HSE06's scale, with no like correction to the defect's levels": {"known_error": "G₀W₀'s edges aren't shown to be better than the hybrids'. It has no vertex terms or vibrations, its gap of Si is 1.41 eV, or 26% over the 1.12 measured at room temperature, and a start from r²SCAN made seven crystals' gaps 6 to 15% narrower.", "GaN": {"valence": -0.8, "conduction": 3.11}}}, "binding_energy_eV": {"against a free O atom": {"with both in charge +1": {"HSE06": 7.87, "HISS": 8.14, "r²SCAN": 8.21}, "at the valence edge": {"HSE06": 7.21, "HISS": 6.61, "r²SCAN": 8.21}, "at mid-gap": {"HSE06": 7.87, "HISS": 8.14, "r²SCAN": 8.21}, "at the conduction edge": {"HSE06": 7.59, "HISS": 7.16, "r²SCAN": 8.17}}}, "reaction_energy_at_mid-gap_eV": {"exchanging atoms with O₂ molecules": {"HSE06": -5.16, "HISS": -5.61, "r²SCAN": -5.38}, "from H₂O, giving off H₂": {"HSE06": -2.54, "HISS": -2.85, "r²SCAN": -2.89}}, "effect on the gap of GaN": {"bare, it has a deep level in the gap; with the passivant, it has the charge +1 across the gap, as a fixed charge or an ionised donor": ["HSE06", "HISS", "r²SCAN"]}, "lowest_held_charges_as_the_Fermi_level_rises_through_that_gap": {"bare": {"HSE06": ["+3", "+1", "0", "−1"], "HISS": ["+3", "+1", "0", "−1"], "TASK": ["+1", "0", "−1"], "r²SCAN": ["+1", "0"]}, "passivated": {"HSE06": ["+1"], "HISS": ["+1"], "r²SCAN": ["+1"]}}, "charge_transition_levels_eV": {"bare": {"+3/+2, which are never the lowest together in HSE06": {"HSE06": 0.39, "HISS": 0.87, "TASK": 0.01, "r²SCAN": -0.24}, "+3/+1": {"HSE06": 0.33, "HISS": 0.77, "TASK": -0.1, "r²SCAN": -0.24}, "+2/+1, which are never the lowest together in HSE06": {"HSE06": 0.28, "HISS": 0.66, "TASK": -0.22, "r²SCAN": -0.23}, "+1/0": {"HSE06": 2.99, "HISS": 3.5, "TASK": 2.55, "r²SCAN": 2.33}, "0/−1": {"HSE06": 3.14, "HISS": 3.63, "TASK": 2.67, "r²SCAN": 2.56}}, "passivated": "No deep level was found."}, "agreement_of_the_functionals": {"spread_of_the_binding_energy_at_mid-gap": "0.34 eV, or 4% of HSE06's binding energy", "all_give_the_reaction_with_the_elements_one_sign": true, "all_give_one_effect_on_the_gap": true}, "bare_at_mid-gap_in_HSE06": [{"charge": "+1", "net_spin_moment_mu_B": 0, "atoms": [{"atom": "Ga86", "bonds_angstrom": {"N70": 1.933, "N73": 1.937, "N101": 1.945}, "bond_angles_degrees": [108.3, 111.0, 111.4], "iao_charge": 0.68, "iao_charge_in_the_clean_stack": 0.85}, {"atom": "Ga83", "bonds_angstrom": {"N65": 1.932, "N71": 1.936, "N98": 1.941}, "bond_angles_degrees": [109.5, 111.0, 111.2], "iao_charge": 0.69, "iao_charge_in_the_clean_stack": 0.86}, {"atom": "Ga80", "bonds_angstrom": {"N95": 1.921, "N67": 1.926, "N64": 1.93}, "bond_angles_degrees": [108.9, 110.1, 111.4], "iao_charge": 0.72, "iao_charge_in_the_clean_stack": 0.86}, {"atom": "Ga53", "bonds_angstrom": {"N35": 1.914, "N38": 1.922, "N41": 1.924}, "bond_angles_degrees": [110.5, 111.8, 111.9], "iao_charge": 0.72, "iao_charge_in_the_clean_stack": 0.86}], "distances_across_the_defect_angstrom": {"Ga86–Ga83": 3.16, "Ga86–Ga53": 3.2, "Ga86–Ga80": 3.2, "Ga83–Ga80": 3.22, "Ga83–Ga53": 3.22, "Ga80–Ga53": 3.24}, "largest_move_of_a_host_atom_angstrom": {"within 5 Å": 0.04, "beyond": 0.03}, "localised_orbitals": [{"eV": -0.25, "spin": "both", "filling": 1.0, "share_on_the_near_atoms": 0.62, "largest_shares": {"Ga86": 0.09, "Ga53": 0.08, "Ga83": 0.08, "Ga80": 0.08}}, {"eV": 3.42, "spin": "both", "filling": 0.0, "share_on_the_near_atoms": 0.47, "largest_shares": {"Ga80": 0.13, "Ga86": 0.07, "Ga53": 0.04, "Ga83": 0.04}}, {"eV": 3.61, "spin": "both", "filling": 0.0, "share_on_the_near_atoms": 0.7, "largest_shares": {"Ga53": 0.22, "Ga83": 0.09, "Ga80": 0.06, "Ga86": 0.06}}, {"eV": 3.68, "spin": "both", "filling": 0.0, "share_on_the_near_atoms": 0.73, "largest_shares": {"Ga83": 0.19, "Ga86": 0.13, "Ga80": 0.1, "Ga53": 0.05}}], "included_correction_for_periodic_images_eV": 0.12}], "passivated_in_HSE06": [{"charge": "+1", "net_spin_moment_mu_B": 0, "atoms": [{"atom": "O267", "bonds_angstrom": {"Ga86": 2.017, "Ga83": 2.023, "Ga80": 2.028, "Ga53": 2.036}, "bond_angles_degrees": [108.8, 109.2, 109.7, 109.7, 109.7, 109.7], "iao_charge": -0.7}], "new_bonds_angstrom": {"Ga53–O267": 2.04, "Ga80–O267": 2.03, "Ga83–O267": 2.02, "Ga86–O267": 2.02}, "largest_move_of_a_host_atom_angstrom": {"within 5 Å": 0.09, "beyond": 0.02}, "included_correction_for_periodic_images_eV": 0.12, "near_atoms_angstrom": {"O267": [0.0, 0.0, 0.0], "Ga86": [1.82, 0.53, 0.69], "Ga83": [-1.38, 1.32, 0.67], "Ga80": [-0.47, -1.86, 0.65], "Ga53": [0.01, 0.0, -2.04], "N35": [-0.44, -1.8, -2.46], "N70": [3.05, -0.76, -0.02], "N95": [-0.46, -1.77, 2.56], "N73": [2.19, 2.27, -0.03], "N65": [-3.07, 0.75, -0.03], "N71": [-0.87, 3.04, -0.03], "N38": [-1.32, 1.26, -2.59], "N98": [-1.31, 1.26, 2.6], "N101": [1.72, 0.5, 2.62], "N67": [0.87, -3.08, 0.02], "N64": [-2.23, -2.3, 0.02], "N41": [1.76, 0.5, -2.65]}}], "charges_tried_and_not_held_with_the_passivant": {"HSE06": {"0": "the charge or a change of bonds went elsewhere in the stack"}, "r²SCAN": {"0": "an electron lay in the stack's own empty states, wholly or in part"}}, "run_times": ["r²SCAN relaxation in our DFT code, 29 runs (265 to 266 atoms): 59 to 929 s each on 16 vCPUs (AMD EPYC, Intel Xeon).", "search of the defect's forms with the learned potential PET-MAD, 4 runs (265 to 266 atoms): 206 to 553 s each on 16 vCPUs (AMD EPYC, Intel Xeon).", "r²SCAN single point with a search for lower states in our DFT code, 6 runs (265 to 266 atoms): 156 to 383 s each on 16 vCPUs (AMD EPYC, Intel Xeon).", "r²SCAN rough single points on the proposed forms in our DFT code, 10 runs (265 to 266 atoms): 55 to 220 s each on 16 vCPUs (AMD EPYC, AMD EPYC 9755, Intel Xeon).", "relaxations with a learned potential, and not DFT, 12 runs (265 to 266 atoms): 6 to 14 s each on one shared H100.", "HSE06 relaxation in our DFT code, 5 runs (265 to 266 atoms): 371 to 1,061 s each on 16 vCPUs (AMD EPYC, Intel Xeon).", "HSE06 single point with a search for lower states in our DFT code, 6 runs (265 to 266 atoms): 35 to 44 s each on one H200.", "HSE06 relaxation in our DFT code, 3 runs (265 atoms): 22 to 46 s each on one H200.", "r²SCAN relaxation in our DFT code, 7 runs (266 atoms): 14 to 24 s each on one H100.", "r²SCAN single point with a search for lower states in our DFT code (266 atoms): 15 s on one H100.", "HSE06 relaxation in our DFT code, 4 runs (266 atoms): 19 to 50 s each on one H100.", "HSE06 single point with a search for lower states in our DFT code (266 atoms): 41 s on one H100.", "HISS single point with a search for lower states in our DFT code, 6 runs (265 to 266 atoms): 51 to 93 s each on one H200.", "TASK single point with a search for lower states in our DFT code, 6 runs (265 to 266 atoms): 142 to 423 s each on 16 vCPUs (AMD EPYC, Intel Xeon).", "HISS single point with a search for lower states in our DFT code (266 atoms): 82 s on one H100."]}